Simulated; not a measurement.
{"formula": "Zr2VRu5B2", "space_group": "P4/mbm", "property": "optical response and colour of a metal", "method": {"name": "r²SCAN", "program": "dft", "known_error": "In our tests on 21 metals, its reflectance near 633 nm missed the measured one by 4 percentage points in the median, but by 19 to 28 in copper, TiN and AuAl₂, and in an earlier test by 38 in VN."}, "notes": ["The spectrum is that of independent particles, without local fields or spin–orbit coupling. The free electrons' damping isn't calculated, but taken as 0.1 eV. The transitions between bands are smeared by 0.1 eV, and their lifetimes, which would smooth peaks and dips, are left out.", "A reflectance is a flat surface's at normal incidence, and the colour is that of its mirror reflection in daylight. They and ε are means over polarisations. The film is free-standing and has that mean ε, and the sunlight is AM1.5G. The sphere is far smaller than the wavelength, and a value for a range is a mean over photon energy.", "The lowest plasmon is taken as the first energy at which ε₁ rises through zero with an ε₂ under 2, or under 5 if that zero is sharp. The strongest peak of energy loss can lie far higher. Over 8 eV ε₁ often grazes zero, so the plasmon can be many eV wide, and another zero could have counted. Its energy hasn't been tested against measurement."], "structure": {"cell": {"a": 9.325, "c": 3.053}, "sites": [["Zr", "4g", 0.1758, 0.6758, 0], ["V", "2a", 0, 0, 0], ["Ru", "2c", 0, 0.5, 0.5], ["Ru", "8j", 0.0694, 0.2132, 0.5], ["B", "4g", 0.3769, 0.8769, 0]], "relaxed_in": "r²SCAN", "starting_structure": "a calculated one from the Alexandria database"}, "values": {"unscreened_plasma_energy_of_free_electrons_eV": 2.77, "polarisation_of_plasmon_and_onset": "none, as they are those of the mean ε", "lowest_plasmon_eV": 22.88, "interband_onset_eV": null, "reflectance_percent": {"450 nm": 58, "550 nm": 56, "633 nm": 58, "650 nm": 58}, "permittivity_at_633_nm": {"ε1": 14, "ε2": 34}, "interband_ε2": {"0.5 eV": 12, "0.75 eV": 12, "1 eV": 17, "1.25 eV": 24, "1.5 eV": 36, "2 eV": 33, "3 eV": 30, "5 eV": 13}, "colour_CIELAB": {"L*": 80, "a*": 1, "b*": -1, "C*": 2}, "sunlight_absorbed_by_an_opaque_piece_percent": 44, "daylight_through_a_10_nm_film_percent": 13, "width_of_hyperbolic_range_eV": 0.0, "absorption_of_a_small_sphere_in_water_um2_per_um3": {"400 to 700 nm": 7.2, "700 to 1350 nm": 2.0}, "mean_interband_ε2_from_800_to_2500_nm": 20}, "ground_state": {"method": "r²SCAN", "program": "dft", "energy_above_hull_meV_per_atom": 0, "magnetic_order": "none"}, "notes_on_the_results": {"notes": ["The free electrons' plasma energy is 2.77 eV (2.7 across c and 2.8 along c). The mean ε₁ first rises through zero at 0.53 eV, but with an ε₂ of 16 that is too damped to count as a plasmon. The lowest zero that is sharp, or has little loss, is the plasmon at 22.88 eV.", "Up to 8 eV, the mean ε₂ of the transitions between bands has a local peak of 39 at 1.7 eV. It is already over 1 at 0.3 eV, the lowest energy that is looked at, so no onset is given. A clear window, in which it stays under 1 just above the plasmon, is looked for only where the plasmon lies under 5 eV.", "The absorption of a small sphere of it in water has no strong, clear peak between 0.5 and 5 eV, but rises to 41 μm² per μm³ by 5 eV. The sphere's plasmon needs ε₁ near −3.5 and a small ε₂.", "From 0.45 eV to 0.56 eV, ε₁ is negative for one polarisation and positive for another. But to count as hyperbolic it has to be larger in size than ε₂ in both, and no such range is 0.05 eV wide. Within that stretch it comes nearest at 0.50 eV, where ε is −13 + 20i across c and 8.3 + 14i along c."]}, "run_times": {"this_property": ["r²SCAN single point with independent-particle optics (20 atoms, 224 k-points, 112-point k-mesh for the optics, 287 bands, k·p interpolation between the k-points): 3.6 min on 4 vCPUs (Intel Xeon)."]}}